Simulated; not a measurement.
{"formula": "VOF3", "space_group": "Pc", "property": "band gap", "method": {"name": "HSE06, without phonons or spin–orbit coupling, but for the values that name the coupling", "program": "dft"}, "notes": ["Coordinates of k are in the reciprocal axes of the conventional cell."], "values": {"band_gap_eV": 4.8, "gap_type": "direct", "valence_top_at": "zone-boundary point k = (0, 0.5, 0)", "conduction_bottom_at": "zone-boundary point k = (0, 0.5, 0)", "least_direct_gap_eV": 4.8, "band_gap_with_spin_orbit_eV": 4.8}, "structure": {"cell": {"a": 5.152, "b": 5.005, "c": 5.406, "beta": 118.71}, "sites": [["V", "2a", 0, 0.2326, 0], ["O", "2a", 0.0885, 0.0578, 0.2786], ["F", "2a", 0.336, 0.3586, 0.0507], ["F", "2a", 0.6408, 0.1324, 0.772], ["F", "2a", 0.8856, 0.4604, 0.5811]], "relaxed_in": "r²SCAN+rVV10", "starting_structure": "a calculated one from the Materials Project"}, "ground_state": {"method": "r²SCAN+rVV10", "program": "dft", "energy_above_hull_meV_per_atom": 18, "band_gap_eV": 3.5, "magnetic_order": "none"}, "notes_on_the_results": {"notes": ["The valence bands are as high at Γ, to within 0.01 eV.", "Spin–orbit coupling doesn't change the gap in r²SCAN on this structure, and so is taken not to change HSE06's.", "The remaining notes are on the crystal's structure and ground state.", "The crystal lies 18 meV per atom above another structure of this formula, one from our own calculations in space group P2_1/c."], "on_the_method": {"known_error": "In our tests on 35 oxides of early transition metals to which it gave over 4 eV, HSE06's gap was always wider than the measured one, mostly an edge of absorption, by 1.0 eV on average."}}, "run_times": {"this_property": ["HSE06 single point with band energies (10 atoms, 48 k-points, bands at 4 k-points): 12 s on 16 vCPUs (AMD EPYC).", "r²SCAN single point, 2 runs (10 atoms): 7 s (72 k-points) and 15 s (300 k-points) on 4 vCPUs (AMD EPYC).", "r²SCAN single point with band energies, 2 runs (10 atoms, 72 k-points): 9 s (bands at 10 k-points) and 19 s (bands at 155 k-points) on 4 vCPUs (AMD EPYC).", "r²SCAN+SOC single point with band energies (10 atoms, 72 k-points, with a search for the band edges over many further k-points): 18 s on 16 vCPUs (AMD EPYC).", "Together these used 11 vCPU-minutes.", "Of these, the runs added for a study of the band edges with spin–orbit coupling (methods run: r²SCAN, r²SCAN+SOC) used 8.1 vCPU-minutes.", "A calculation may also rest on runs that weren't added for it."]}}